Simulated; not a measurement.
{"formula": "BaSrZnN2", "space_group": "I4mm", "property": "spin–orbit splittings at the band edges", "method": {"name": "r²SCAN with spin–orbit coupling", "program": "dft", "known_error": "In our tests on 11 semiconductors with no atom heavier than tellurium, r²SCAN's split-off energies were typically 5% under the measured ones (in Carrier and Wei, arXiv:cond-mat/0403409), while its gaps are usually too narrow, and its spin splittings have had only one test against measurement (Sakano et al., arXiv:1205.3005)."}, "notes": ["The bands, and so the gap, were made self-consistent with spin–orbit coupling, with no atom moved.", "Coordinates of k are in the reciprocal axes of the conventional cell."], "values": {"r²SCAN_gap_without_the_coupling_eV": 0.96, "r²SCAN_gap_with_the_coupling_eV": 0.91, "valence_top_at": "Γ", "conduction_bottom_at": "near k = (0.5, 0.49, 0)", "valence_spin_splitting_meV": 0, "valence_spin_splitting_coefficient_α_eV_Å": "under 0.05", "conduction_spin_splitting_meV": 0, "conduction_spin_splitting_coefficient_α_eV_Å": "under 0.05"}, "structure": {"cell": {"a": 4.03, "c": 12.841}, "sites": [["Ba", "2a", 0, 0, 0], ["Sr", "2a", 0, 0, 0.3144], ["Zn", "2a", 0, 0, 0.6547], ["N", "2a", 0, 0, 0.5131], ["N", "2a", 0, 0, 0.7963]], "relaxed_in": "r²SCAN", "starting_structure": "a calculated one from the Open Quantum Materials Database"}, "ground_state": {"method": "r²SCAN", "program": "dft", "energy_above_hull_meV_per_atom": 33, "magnetic_order": "none"}, "notes_on_the_results": {"notes": ["Without the coupling, neither edge is a threefold level that lies clear of the other bands, so no split-off energy is given.", "Spins at the valence edge: the band's two branches lie within 1 meV of each other. Near Γ they have no splitting that is linear in k, or one with a coefficient under 0.05 eV Å.", "Spins at the conduction edge: the band's two branches lie within 1 meV of each other. Near the zone-boundary point k = (0.5, 0.5, 0) they have no splitting that is linear in k, or one with a coefficient under 0.05 eV Å. The fit gives about 0.031, which is too small to be resolved here.", "The remaining notes are on the crystal's structure and ground state.", "At its size, the gap in r²SCAN is typically 20 to 40% too narrow, by our tests, and can be under half the real one."]}, "run_times": {"this_property": ["r²SCAN+SOC single point with band energies (5 atoms, 147 k-points, with a search for the band edges over many further k-points): 13 s on 16 vCPUs (AMD EPYC)."]}}